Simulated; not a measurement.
{"material": "amorphous Sn₆₉W₁₇Ga₁₄ oxide", "family": "amorphous oxide semiconductors", "design": {"base": "Sn", "second": "W", "second_percent": 17, "third": "Ga", "third_percent": 14, "fourth": null, "fourth_percent": 0}, "nominal_atomic_percent": {"Ga": 4.52, "O": 67.74, "Sn": 22.26, "W": 5.48}, "method": "One cell of this glass, which learned potentials quenched from the melt and DFT then relaxed. One cell's values scatter about the glass's. Springs kept the hot anions from pairing. So fast a quench leaves more disorder than a real glass has, and the composition may really crystallise or unmix. VASP then calculated the cells in r²SCAN+rVV10 at one k-point, without spin. A cell counts as relaxed if no force is over 0.15 eV/Å. A learned potential proposes how the ions follow a strain or a field, and directions in which it slides are pinned. That can leave one cell's modulus a fifth too high. The moduli are Voigt's averages, an upper bound. Neighbours are counted within 1.32 times the cation's usual distance to its three nearest anions, and their means are over the cations. The mean bond length averages each kind of bond's median. The formation energy is from the elements' crystals and molecules, whose runs had their own cutoff and k-meshes, with no correction. The electrons' responses are plain r²SCAN's. The spectrum is of independent electrons on a finer mesh, with the empty bands raised by HSE06's shift. Tauc's line is fitted where α is 30,000 to 200,000 per cm, and no gap is given where it ends well below the cells' lowest transitions. The index is at 633 nm, from ε∞ in a finite field, with that spectrum's dispersion.", "check_against_measurements": {"summary": "Against measurements on dense films and bulk glasses of oxides and oxynitrides, this method's mean error, and its root-mean-square error in a change, were: density 1% low and 5% (45 cases); Young's modulus 18% low and 21% (29 cases); index 1% high and 3% (34 cases); dielectric constant κ 3% low and 37% (76 cases); Tauc gap 13% low and 23% (31 cases, and 1 with no value). Over amorphous materials of all sorts, they were 1% high and 2% for 50 bond lengths, and 1% high and 13% for 53 coordination numbers. No formation energy or thermal conductivity was compared.", "properties": {"density": {"bar": "met", "least_change_taken_as_resolved": "12%"}, "Young's modulus": {"bar": "missed, with an error in a change of 21% (23% among films), against a bar of 11% and 64% for predicting no change", "least_change_taken_as_resolved": "26%"}, "refractive index": {"bar": "missed, with an error in a change of 4.1% among films, against a bar of 3.5% and 19% for predicting no change", "least_change_taken_as_resolved": "7%"}, "dielectric constant κ": {"bar": "missed, with an error in a change of 37% (45% among films), against a bar of 15% and 90% for predicting no change", "least_change_taken_as_resolved": "57%"}, "mean bond length": {"bar": "missed, with an error in a change of 2.7% among films, against a bar of 2% and 22% for predicting no change", "least_change_taken_as_resolved": "4%"}, "mean coordination number": {"bar": "missed, with an error in a change of 13% (15% among films), against a bar of 10% and 69% for predicting no change", "least_change_taken_as_resolved": "17%"}}}, "atoms_in_the_cell": {"Ga": 4, "O": 68, "Sn": 22, "W": 6}, "density_g_per_cm3": 6.257, "youngs_modulus_gpa": 91.536, "mean_coordination": 5.406, "mean_bond_length_angstrom": 2.001, "formation_energy_ev_per_atom": -1.829, "bulk_modulus_gpa": 74.123, "shear_modulus_gpa": 35.364, "failures": [], "structure_from_the_learned_potential": {"cubic_cell_side_angstrom": 11.091, "positions_angstrom": {"Ga": [[9.116, 8.16, 4.419], [9.359, 4.417, 8.546], [0.708, 1.988, 4.256], [0.314, 10.48, 2.018]], "O": [[1.299, 8.946, 5.792], [5.923, 1.116, 9.8], [8.178, 8.853, 8.908], [6.337, 7.175, 7.91], [7.595, 3.622, 8.449], [8.651, 1.767, 2.179], [5.443, 0.799, 3.844], [4.038, 7.321, 6.342], [9.644, 3.903, 10.339], [6.768, 9.648, 10.941], [2.907, 5.419, 8.66], [2.15, 1.93, 3.158], [3.465, 2.496, 8.432], [5.533, 1.67, 1.217], [5.989, 7.888, 4.04], [0.73, 10.217, 9.364], [9.323, 4.123, 1.854], [8.531, 1.556, 10.785], [0.637, 7.761, 10.425], [9.749, 6.247, 8.693], [8.53, 5.19, 6.825], [8.132, 1.239, 4.642], [4.781, 5.912, 2.953], [4.604, 9.795, 1.706], [2.903, 4.913, 5.938], [6.66, 0.702, 7.529], [8.411, 7.442, 2.931], [10.908, 0.602, 3.372], [10.378, 3.296, 4.22], [10.86, 6.504, 1.931], [1.472, 2.249, 5.996], [10.679, 8.513, 7.754], [6.942, 3.058, 5.67], [3.737, 10.965, 10.08], [7.239, 10.076, 2.579], [8.234, 7.726, 6.0], [3.679, 3.88, 2.099], [1.675, 10.85, 0.991], [8.789, 7.503, 11.083], [4.782, 4.719, 10.759], [2.856, 2.241, 0.066], [0.12, 2.213, 0.923], [1.362, 4.59, 3.073], [4.242, 3.318, 4.584], [0.956, 8.984, 2.932], [9.314, 1.303, 7.941], [5.405, 9.659, 8.42], [9.645, 10.012, 1.602], [5.325, 7.524, 10.327], [3.497, 9.585, 4.193], [8.506, 5.099, 4.054], [0.949, 1.904, 9.284], [2.261, 8.105, 8.122], [6.574, 3.788, 3.012], [2.977, 7.056, 1.186], [1.679, 4.576, 0.09], [4.482, 1.278, 6.405], [6.564, 6.849, 1.434], [9.469, 9.848, 4.634], [6.03, 9.914, 5.501], [2.37, 6.84, 4.108], [0.934, 6.32, 6.791], [5.174, 4.204, 7.424], [0.287, 0.025, 6.815], [2.776, 10.666, 7.671], [10.474, 6.843, 4.793], [10.764, 3.857, 7.561], [6.281, 5.746, 5.473]], "Sn": [[3.254, 4.998, 3.875], [5.424, 9.8, 3.488], [4.982, 2.526, 2.846], [1.207, 6.476, 0.645], [6.384, 0.855, 5.618], [9.957, 8.021, 9.623], [10.495, 5.28, 3.414], [0.039, 1.945, 7.551], [8.349, 3.088, 3.71], [6.113, 7.853, 6.028], [6.801, 6.049, 3.314], [8.93, 11.086, 3.232], [1.863, 0.586, 10.378], [7.705, 1.629, 8.959], [4.745, 6.307, 0.828], [3.246, 3.841, 9.941], [7.945, 8.609, 1.324], [1.875, 3.12, 1.613], [9.956, 6.772, 6.763], [5.317, 11.042, 0.353], [3.404, 3.002, 6.427], [4.595, 0.537, 8.312]], "W": [[9.538, 2.78, 0.635], [2.629, 6.549, 7.292], [1.186, 9.811, 7.665], [2.06, 8.57, 4.243], [6.414, 8.475, 9.253], [6.786, 4.464, 6.732]]}}, "structure_relaxed_by_dft": {"cubic_cell_side_angstrom": 11.048, "positions_angstrom": {"Ga": [[9.142, 8.1, 4.386], [9.455, 4.224, 8.408], [0.743, 1.916, 4.154], [0.284, 10.324, 1.902]], "O": [[1.183, 9.078, 5.663], [5.774, 1.126, 9.633], [8.247, 9.038, 8.722], [6.555, 7.005, 7.981], [7.341, 3.779, 8.587], [8.614, 1.689, 2.132], [5.426, 0.784, 3.937], [4.213, 7.325, 6.43], [9.656, 3.924, 10.282], [6.754, 9.67, 10.926], [2.937, 5.591, 8.698], [2.22, 1.923, 3.068], [2.917, 2.612, 8.336], [5.476, 1.623, 1.233], [6.069, 7.858, 4.102], [0.804, 10.102, 9.34], [9.055, 4.087, 1.788], [8.442, 1.566, 10.669], [0.394, 7.879, 10.542], [9.721, 6.191, 8.644], [8.619, 4.962, 6.776], [8.144, 1.252, 4.625], [4.724, 5.945, 3.016], [4.619, 9.718, 1.735], [2.935, 4.952, 5.938], [7.04, 0.46, 7.494], [8.45, 7.364, 2.882], [10.923, 0.48, 3.319], [10.36, 3.237, 4.084], [10.673, 6.322, 1.736], [1.528, 2.209, 5.876], [10.678, 8.462, 7.64], [6.869, 3.005, 5.818], [3.675, 10.803, 10.04], [7.21, 10.002, 2.631], [8.307, 7.612, 5.983], [3.695, 3.906, 2.08], [1.689, 10.85, 1.005], [8.204, 7.566, 10.669], [4.775, 4.676, 10.687], [2.839, 2.26, 11.038], [0.087, 2.305, 1.042], [1.37, 4.634, 3.032], [4.173, 3.269, 4.589], [0.925, 8.787, 2.761], [9.279, 2.272, 7.913], [5.501, 9.442, 8.439], [9.559, 9.863, 1.535], [5.396, 7.437, 10.361], [3.437, 9.593, 4.145], [8.474, 5.043, 4.058], [0.534, 1.719, 9.463], [2.269, 8.168, 8.011], [6.478, 3.723, 3.081], [2.948, 7.041, 1.134], [1.667, 4.605, 0.033], [4.654, 1.344, 6.617], [6.54, 6.748, 1.512], [9.396, 9.81, 4.642], [5.962, 9.863, 5.589], [2.427, 6.876, 4.215], [1.003, 6.376, 6.698], [5.034, 4.122, 7.409], [0.132, 0.152, 6.946], [2.725, 10.663, 7.522], [10.505, 6.764, 4.699], [0.114, 4.068, 7.654], [6.318, 5.718, 5.548]], "Sn": [[3.221, 4.985, 3.895], [5.404, 9.75, 3.545], [4.884, 2.451, 2.872], [1.171, 6.489, 0.594], [6.459, 0.839, 5.682], [9.814, 7.997, 9.478], [10.42, 5.224, 3.332], [0.25, 2.115, 7.559], [8.297, 3.046, 3.635], [6.222, 7.817, 6.11], [6.751, 5.991, 3.396], [8.909, 11.022, 3.198], [1.846, 0.589, 10.324], [7.597, 1.734, 8.879], [4.725, 6.23, 0.855], [3.209, 3.895, 9.834], [7.837, 8.52, 1.341], [1.894, 3.156, 1.557], [9.998, 6.576, 6.692], [5.261, 10.973, 0.337], [3.419, 3.013, 6.44], [4.577, 0.182, 8.248]], "W": [[9.464, 2.782, 0.582], [2.698, 6.591, 7.239], [1.083, 9.792, 7.599], [1.994, 8.578, 4.172], [6.608, 8.311, 9.331], [6.727, 4.43, 6.859]]}}, "run_times": ["melt and quench on the learned potential PET-MAD-S 1.6 (with VASP's single points, to correct its pressure), 6 runs (96 to 101 atoms): 1,957 to 4,103 s each on 16 vCPUs (AMD EPYC, Intel Xeon).", "r²SCAN+rVV10 relaxation in VASP, 6 runs (96 to 101 atoms): 1,339 to 3,796 s each on 16 vCPUs (AMD EPYC, Intel Xeon).", "r²SCAN response to a field in VASP, 4 runs (96 to 101 atoms): 1,875 to 3,760 s each on 16 vCPUs (AMD EPYC, Intel Xeon).", "r²SCAN+rVV10 force constants in VASP, 4 runs (96 to 101 atoms): 1,147 to 1,766 s each on 16 vCPUs (AMD EPYC, Intel Xeon).", "r²SCAN+rVV10 elastic constants in VASP, 6 runs (96 to 101 atoms): 2,262 to 4,614 s each on 16 vCPUs (AMD EPYC, Intel Xeon).", "HSE06 levels in VASP, 4 runs (96 to 101 atoms): 297 to 506 s each on 16 vCPUs (AMD EPYC, Intel Xeon).", "r²SCAN optical spectrum in VASP, 4 runs (96 to 101 atoms): 1,223 to 3,712 s each on 16 vCPUs (AMD EPYC, Intel Xeon)."]}